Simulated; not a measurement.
{"formula": "MgCO3", "space_group": "R-3c", "property": "lattice thermal conductivity", "of": {"temperature_K": 600}, "method": {"name": "the phonons' Boltzmann equation with three-phonon, four-phonon and isotope scattering, and wave-like tunnelling between branches, on forces from r²SCAN", "program": "The DFT code, phono3py 4.13 and FourPhonon 1.3, with our own scripts for the force constants", "known_error": "In our test of r²SCAN near 300 K on 44 crystals that are bonded in three dimensions, it lay typically 13% above single crystals' measured values and 50% above polycrystals', and one in ten was off by a factor of 2."}, "notes": ["The conductivity is a mean over directions, for the perfect lattice as it is at 0 K, whether or not that survives to this temperature.", "The force constants were fitted to the forces in 96 randomly displaced supercells, with Born charges found by perturbation theory with r²SCAN.", "The strongest bonds set the cubic forces' share, which says little of a loosely held atom.", "The carriers' medians are weighted by the heat that each mode carries, and that of the free path needn't be the product of the other two. These medians follow whichever modes still carry the heat, so more scattering can raise them.", "Branches are counted from the lowest at each wavevector.", "The phonons' mesh has 1,089 wavevectors, and a listed mode's share of the heat is that of all its equivalent wavevectors together. The modes nearest Γ also stand for the longer waves that the mesh misses, so their shares, and those of the lowest frequencies, depend on the mesh. The four-phonon rates are sampled at random, so the lifetime and share of a mode that is scattered mostly that way can be far off.", "Tunnelling between branches is in the conductivity, and is left out of the shares of the heat and of the medians.", "The grains' walls are taken to scatter every phonon. The values by axis within one grain have the bulk crystal's tunnelling.", "Wavevectors q are in the reciprocal axes of the conventional cell.", "The remaining notes are on the crystal's structure and ground state.", "The gap in r²SCAN is typically 20 to 30% too narrow, by our tests."], "caution": "The crystal's structure or ground state is in some doubt; see the notes after the results.", "values": {"conductivity_W_per_m_K": 8.1, "conductivity_by_axis_W_per_m_K": {"a": 8.2, "b": 8.2, "c": 8.0}, "isotopically_pure_conductivity_W_per_m_K": 8.2, "conductivity_in_100_nm_grains_W_per_m_K": 7.1, "conductivity_by_axis_within_one_100_nm_grain_W_per_m_K": {"a": 7.3, "b": 7.3, "c": 6.8}, "frequency_below_which_heat_is_carried_in_100_nm_grains_cm-1": {"50%": 168, "90%": 292}, "percent_of_heat_by_the_lowest_three_branches_in_100_nm_grains": 64, "lattice_thermal_diffusivity_mm2_per_s": 2.2, "isochoric_heat_capacity_MJ_per_m3_K": 3.64, "heat_carriers": {"median_free_path_nm": 9.1, "median_speed_km_per_s": 4.1, "median_lifetime_ps": 2.2, "percent_of_heat_capacity_that_carries_half_the_heat": 3.4}, "frequency_below_which_heat_is_carried_cm-1": {"50%": 156, "90%": 284}, "percent_of_heat_by_frequency_cm-1": {"0 to 50": 6, "50 to 100": 19, "100 to 150": 21, "150 to 200": 24, "200 to 250": 14, "250 to 300": 10, "300 to 350": 3, "over 350": 5}, "percent_of_heat_by_branch": {"1": 23, "2": 21, "3": 23, "4": 6, "5": 5, "6": 4, "7 to 30": 18}, "modes_that_carry_the_most_heat": [{"branch": 3, "at": "q = (1/11, 0, 0)", "equivalent_wavevectors": 6, "frequency_cm-1": 71, "speed_km_per_s": 9.3, "lifetime_ps": 5.3, "percent_of_heat": 2.6}, {"branch": 3, "at": "q = (0, 0, 1/3)", "equivalent_wavevectors": 2, "frequency_cm-1": 54, "speed_km_per_s": 7.2, "lifetime_ps": 23, "percent_of_heat": 2.5}, {"branch": 3, "at": "q = (0, 1/11, 1/3)", "equivalent_wavevectors": 6, "frequency_cm-1": 81, "speed_km_per_s": 7.6, "lifetime_ps": 5.8, "percent_of_heat": 1.7}, {"branch": 2, "at": "q = (1/11, 0, 0)", "equivalent_wavevectors": 6, "frequency_cm-1": 42, "speed_km_per_s": 5.7, "lifetime_ps": 9.1, "percent_of_heat": 1.7}, {"branch": 2, "at": "q = (1/11, 0, 1/3)", "equivalent_wavevectors": 6, "frequency_cm-1": 49, "speed_km_per_s": 4.7, "lifetime_ps": 14, "percent_of_heat": 1.7}, {"branch": 3, "at": "q = (1/11, 1/11, 1/3)", "equivalent_wavevectors": 12, "frequency_cm-1": 129, "speed_km_per_s": 8.2, "lifetime_ps": 2.4, "percent_of_heat": 1.3}, {"branch": 1, "at": "q = (1/11, 0, 1/3)", "equivalent_wavevectors": 6, "frequency_cm-1": 45, "speed_km_per_s": 4.5, "lifetime_ps": 11, "percent_of_heat": 1.1}, {"branch": 1, "at": "q = (0, 1/11, 1/3)", "equivalent_wavevectors": 6, "frequency_cm-1": 52, "speed_km_per_s": 4.9, "lifetime_ps": 8.3, "percent_of_heat": 1.0}], "heat_capacity_weighted_anharmonic_linewidth_percent_of_frequency": 2.5, "cubic_forces_at_classical_thermal_displacements_percent_of_harmonic": 18, "four_phonon_percent_of_heat_carrying_phonons_scattering": 21, "tunnelling_percent_of_conductivity": 8}, "structure": {"cell": {"a": 4.636, "c": 14.949}, "sites": [["Mg", "6b", 0, 0, 0], ["C", "6a", 0, 0, 0.25], ["O", "18e", 0.277, 0, 0.25]], "relaxed_in": "r²SCAN", "starting_structure": "a measured one from the Crystallography Open Database"}, "measured": ["The measured thermal conductivity of the lattice is 7.95 W/(m K), with its pores saturated with water, at about 306 K, by measurement on a disk, on a polycrystal (Diment and Pratt, USGS Open-File Report 88-690, 1988).", "Defects scatter too, so a real sample's value tends to lie below a perfect crystal's."], "ground_state": {"method": "r²SCAN", "program": "dft", "energy_above_hull_meV_per_atom": 0, "magnetic_order": "none"}, "notes_on_the_results": {"notes": ["The conductivity would be 39% higher without four-phonon scattering, and 2% higher in the relaxation-time approximation.", "Our own correction for the longest sound waves, which phono3py's mesh samples poorly, gives 6% of the conductivity.", "Tunnelling isn't calculated again for the mean values without four-phonon scattering, with one isotope of each element and in grains, but is held at 0.63 W/(m K).", "By the fitted force constants, the lowest optical mode at Γ is 218 cm⁻¹, moving the atoms mostly perpendicular to c, with 82% of its kinetic energy on O and 18% on C; and the lowest mode of the waves that double the cell, at q = (0, 0, 3/2), is 140 cm⁻¹, moving the atoms mostly perpendicular to c, with 62% of its kinetic energy on O, 24% on Mg and 15% on C.", "A separate calculation of its harmonic spectrum, by frozen waves, found no imaginary mode at its own wavevectors.", "The remaining notes are on the crystal's structure and ground state.", "Learned potentials relaxed some other structures of this formula and put them higher, and DFT didn't calculate them, so one may still be lower."]}, "run_times": {"this_property": ["Drawing of randomly displaced supercells: 1 s on 4 vCPUs (AMD EPYC).", "r²SCAN single point, 100 runs: from 6 s (30 atoms, 9 k-points) to 23 s (50 atoms, 12 k-points) on 4 vCPUs (AMD EPYC), summing to 21 min.", "r²SCAN DFPT permittivity and Born charges with their ground state (10 atoms, 100 k-points, further k-points of its own for the field's response): 10 s on 4 vCPUs (AMD EPYC).", "phono3py and FourPhonon, phonon Boltzmann transport with three-phonon scattering and randomly sampled four-phonon processes, after a fit of force constants to given forces (10 atoms, 1,089 three-phonon q-points): 4.0 min on 16 vCPUs (AMD EPYC).", "Together these used 2.5 vCPU-hours."]}}